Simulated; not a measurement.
{"material": "amorphous W₄₀Ni₂₅P₂₅Si₁₀", "nominal_atomic_percent": {"Ni": 25.0, "P": 25.0, "Si": 10.0, "W": 40.0}, "how_its_cells_were_made": "The learned potential PET-MAD-S 1.6 cooled 6 melts of about 100 atoms (starting temperature 2200 to 2500 K) at 24 to 28 K/ps, with its pressure corrected to DFT's, to 45% of their starting temperature, and then to 300 K in a few ps. VASP, in r²SCAN at one k-point, without spin, then relaxed each glass's atoms and volume at 0 K. So fast a quench leaves more disorder than a real glass has, and the composition may really crystallise or unmix.", "cell": "Number 6 of 6. One cell's values scatter about the glass's.", "atoms_in_the_cell": {"Ni": 26, "P": 26, "Si": 10, "W": 41}, "structure": {"method": "A learned potential's quench, relaxed in r²SCAN by VASP.", "cubic_cell_side_angstrom": 11.232, "positions_angstrom": {"Ni": [[9.35, 6.03, 2.98], [0.78, 5.0, 1.58], [1.74, 7.18, 10.65], [10.44, 10.23, 2.38], [0.08, 8.38, 0.81], [10.86, 6.7, 4.86], [2.16, 4.38, 3.58], [0.65, 0.64, 9.33], [6.07, 5.11, 2.55], [7.74, 10.17, 11.05], [5.17, 3.27, 6.11], [6.79, 9.5, 2.81], [4.61, 9.22, 6.13], [6.55, 5.18, 9.84], [4.72, 7.15, 2.15], [9.35, 5.56, 9.78], [8.16, 10.04, 6.95], [11.23, 9.4, 4.54], [1.27, 10.98, 0.91], [0.12, 2.28, 6.06], [0.42, 4.87, 10.36], [2.29, 9.11, 5.19], [7.55, 7.71, 6.52], [0.25, 0.74, 3.73], [8.04, 5.6, 0.86], [4.5, 3.4, 1.89]], "P": [[7.93, 6.27, 8.28], [4.45, 5.41, 6.37], [4.76, 10.7, 7.72], [9.6, 9.04, 10.66], [7.42, 2.88, 6.05], [2.89, 8.9, 9.92], [8.38, 10.77, 1.83], [0.73, 5.37, 6.89], [1.45, 1.14, 7.37], [8.05, 3.72, 10.31], [6.54, 0.32, 3.84], [5.44, 4.91, 0.48], [8.14, 4.12, 2.56], [3.72, 8.08, 3.88], [2.72, 6.45, 1.21], [0.02, 4.94, 3.64], [7.04, 8.92, 8.39], [1.54, 2.45, 4.3], [10.58, 8.06, 2.95], [6.01, 1.86, 1.61], [3.13, 7.91, 7.1], [3.09, 2.41, 9.79], [9.76, 1.53, 4.8], [5.9, 8.5, 0.87], [2.42, 3.26, 1.71], [11.17, 1.71, 1.85]], "Si": [[4.48, 4.52, 4.03], [9.66, 8.47, 5.9], [0.08, 6.77, 9.19], [10.12, 3.93, 7.25], [8.34, 6.35, 4.96], [10.28, 6.22, 0.62], [4.39, 1.65, 4.84], [1.68, 10.06, 3.01], [7.12, 7.02, 2.86], [6.68, 9.32, 5.16]], "W": [[9.81, 3.49, 0.66], [2.43, 10.17, 7.84], [2.6, 3.65, 6.11], [9.21, 3.93, 4.81], [5.32, 10.97, 0.79], [5.33, 2.6, 10.58], [9.46, 8.24, 8.45], [8.78, 10.66, 4.55], [6.33, 0.64, 6.22], [6.88, 5.13, 6.59], [10.98, 10.6, 6.88], [8.92, 1.27, 7.04], [2.4, 0.44, 5.18], [4.31, 10.41, 3.69], [9.32, 11.03, 9.03], [8.68, 8.24, 1.48], [10.01, 2.62, 9.33], [5.24, 9.35, 9.81], [2.89, 4.59, 10.91], [5.39, 7.01, 8.04], [1.6, 7.26, 3.06], [7.74, 1.45, 11.16], [0.66, 7.94, 7.01], [7.47, 7.58, 10.38], [1.31, 3.37, 8.44], [6.65, 0.26, 9.0], [10.17, 0.41, 0.13], [3.09, 9.05, 1.09], [2.4, 6.32, 5.39], [4.43, 6.8, 10.62], [6.47, 2.75, 3.8], [0.55, 9.39, 9.65], [3.82, 1.66, 7.65], [4.5, 4.25, 8.48], [5.62, 6.92, 4.83], [2.52, 5.97, 8.48], [6.84, 2.77, 8.4], [3.24, 0.19, 10.49], [1.07, 2.39, 11.17], [8.91, 1.76, 2.59], [3.37, 0.88, 1.92]]}}, "density": {"method": "The volume that VASP's r²SCAN gave after the learned potential's quench.", "known_error": "Against 31 measured amorphous metals it was 3% high on average, and its root-mean-square error in a change was 9%.", "g_per_cm3": 11.9}, "resistivity": {"method": "Calculated by the Kubo–Greenwood formula, in r²SCAN without spin, by our plane-wave PAW DFT code, at 500 eV on a shifted 3×3×3 mesh. The formula's delta function is broadened to a half-width of 0.1 eV at 1/e of its height. The conductivity is averaged over the axes. The structure is VASP's relaxed one, with no thermal motion, so the temperature enters only by the Fermi function. Spin–orbit coupling, localisation beyond the cell, and a real sample's impurities, voids and surfaces are left out.", "known_error": "It narrowly missed our bar on 93 measured amorphous metals with under 40% of Mn, Fe and Co. It was about 10% low on average, and the root-mean-square error of the logarithm was 26% (32% among films), against 53% for one constant. By a split made afterwards, the 71 that are based on transition metals give 21% against 28%, with 83% of clearly different pairs in the right order, where our bar is 85%. All ten that measure over 300 µΩ cm came out at 0.4 to 0.7 of that. Only one of the 93 held nitrogen, and none was a boride or phosphide of an early transition metal.", "at_300_k_microohm_cm": 241.0, "at_other_broadenings_microohm_cm": {"0.05 eV": 240.0, "0.2 eV": 226.0, "0.4 eV": 202.0}, "notes_on_the_results": {"cautions": ["The ten checked alloys that were calculated at over 200 µΩ cm came out at 0.5 to 1.4 of their measured values, and mostly too low."]}}, "density_of_states": {"method": "Our sums over the same levels, in r²SCAN without spin, by our plane-wave PAW DFT code, each broadened by exp(−x²/s²) with s = 0.15 eV, and counting both spins.", "known_error": "It wasn't checked against measurements. A measured Sommerfeld coefficient is larger than the bare one, by the electrons' coupling to vibrations and spins.", "at_the_fermi_level_per_ev_and_atom": 0.45}, "run_times": ["r²SCAN ground state and Kubo–Greenwood sums in our DFT code (103 atoms): 178 s on 16 vCPUs (AMD EPYC)."]}